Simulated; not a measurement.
{"formula": "CrGe", "space_group": "P2_13", "property": "magnetic ground state among collinear orders", "method": {"name": "r²SCAN", "program": "dft", "known_error": "On metals of V to Ni other than oxides and halides in our tests, it told rightly whether a magnet has a net moment or is an antiferromagnet in 82 of 96, made strong magnets' net moments 14% too large on average, and gave moments to 13 of 22 that have no magnetic order."}, "notes": ["The moments are spins alone, and a site's is that within a sphere whose radius is about 0.4 of its atom's shortest bond.", "r²SCAN puts the magnetic metals Cr, Fe and Co too low in energy beside many of their compounds, so one that has been made can seem unstable, most of all where that element is among its competing phases.", "r²SCAN can give a metal moments that are too large, or that the real one lacks, and can choose the wrong order.", "r²SCAN's large moments on Cr made several metals' volumes over 5% too large in our tests."], "caution": "Some of these results are doubtful; see the notes after them.", "values": {"magnetic_order": "antiferromagnetic", "kind_of_order_is_decided_in_this_method": true, "net_moment_μB_per_formula_unit": 0.0, "site_moments_μB": {"Cr": [2.66, -2.66]}, "list_of_orders": [{"order": "the ground state's order (spins opposed in 2/3 of the Cr–Cr pairs at 3.00 Å, 2/3 at 4.45 Å and 2/3 at 4.71 Å)", "energy_meV_per_magnetic_atom": -108}, {"order": "spins opposed in half of the Cr–Cr pairs at 3.00 Å, half at 4.45 Å and half at 4.71 Å", "energy_meV_per_magnetic_atom": -99}, {"order": "spins opposed in 2/3 of the Cr–Cr pairs at 3.00 Å, 1/3 at 4.45 Å and 1/3 at 4.71 Å", "energy_meV_per_magnetic_atom": -95}, {"order": "spins opposed in 2/3 of the Cr–Cr pairs at 3.00 Å, 1/3 at 4.45 Å and 2/3 at 4.71 Å", "energy_meV_per_magnetic_atom": -82}, {"order": "parallel spins (2.0 μB on Cr)", "energy_meV_per_magnetic_atom": 0}]}, "structure": {"cell": {"a": 4.895}, "sites": [["Cr", "4a", 0.1128, 0.1128, 0.1128], ["Ge", "4a", 0.404, 0.404, 0.404]], "relaxed_in": "r²SCAN", "starting_structure": "a calculated one from the Materials Project"}, "measured": ["Measurements find no magnetic order, down to 1.8 K, by magnetic susceptibility, on a single crystal (Klotz et al., Physical Review B, 2019)."], "ground_state": {"method": "r²SCAN", "program": "dft", "energy_above_hull_meV_per_atom": 69}, "notes_on_the_results": {"notes": ["By their coarse meshes of k-points, the list's energies can be several meV off.", "Spins are opposed in 2/3 of the Cr–Cr pairs at 3.00 Å. The spins form alternating (100) layers, 1.1 to 1.3 Å apart.", "This is the lowest state found from 23 collinear starts. The list's distances and energies, per Cr, are from rougher runs with fewer k-points, on one structure close to the final one. With the two compared states relaxed and with the full k-points, this state lies 82 meV per Cr below parallel spins. The list leaves out further states, from −62 up.", "By our own fit to the orders' energies, the Cr–Cr pairs at 3.00 Å favour opposed spins, yet this order has 1/3 of them parallel. So a non-collinear order, which this search leaves out, may be lower.", "In its magnetic order, a distortion strains the crystal by up to 0.4% and shifts atoms by up to 0.07 Å, which is averaged out in the structure that is given."]}}